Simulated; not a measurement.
{"material": "amorphous Hf₆₉Si₃₁ oxide", "nominal_atomic_percent": {"Hf": 23.0, "O": 66.67, "Si": 10.33}, "how_its_cells_were_made": "The learned potential PET-MAD-S 1.6 cooled 6 melts of about 100 atoms (starting temperature 4000 to 4400 K) at 88 to 98 K/ps, with its pressure corrected to DFT's, to 45% of their starting temperature, and then to 300 K in a few ps. VASP, in r²SCAN+rVV10 without spin, then relaxed each glass's atoms and volume at 0 K. Springs kept the hot anions from pairing. So fast a quench leaves more disorder than a real glass has, and the composition may really crystallise or unmix.", "cell": "Number 2 of 6. One cell's values scatter about the glass's.", "atoms_in_the_cell": {"Hf": 23, "O": 68, "Si": 11}, "structure": {"method": "A learned potential's quench, last relaxed in r²SCAN+rVV10 by our DFT code.", "cubic_cell_side_angstrom": 10.801, "positions_angstrom": {"Hf": [[7.59, 2.09, 8.24], [6.97, 2.12, 4.83], [10.31, 2.27, 5.53], [5.15, 3.52, 2.27], [3.03, 2.25, 4.54], [10.02, 5.05, 7.37], [10.25, 1.85, 10.38], [7.54, 0.58, 1.6], [4.45, 0.99, 7.45], [6.01, 8.2, 10.76], [2.03, 3.51, 8.08], [4.87, 7.24, 2.78], [9.15, 10.34, 6.63], [2.37, 7.36, 0.28], [8.39, 7.36, 2.77], [1.77, 3.88, 0.52], [2.0, 0.28, 1.3], [4.3, 7.95, 7.83], [10.04, 5.84, 10.46], [0.77, 8.3, 8.2], [10.32, 3.02, 2.53], [7.12, 5.95, 8.46], [10.37, 9.25, 0.72]], "O": [[1.53, 6.05, 4.69], [7.84, 2.64, 10.23], [4.72, 9.81, 7.96], [9.0, 2.59, 3.94], [3.12, 4.15, 4.02], [3.38, 3.29, 1.45], [2.88, 6.42, 2.46], [4.19, 8.91, 3.73], [6.05, 10.16, 0.31], [1.74, 9.03, 1.08], [6.12, 7.16, 6.9], [2.68, 7.72, 9.1], [8.62, 9.63, 2.28], [0.69, 6.63, 7.04], [8.46, 1.56, 6.29], [7.08, 0.71, 3.44], [1.97, 9.95, 4.89], [5.36, 6.94, 9.32], [7.23, 3.62, 1.81], [5.32, 5.38, 2.82], [0.33, 0.69, 6.53], [2.84, 2.16, 6.55], [9.79, 4.4, 5.42], [7.52, 8.27, 9.39], [0.34, 3.32, 7.04], [0.22, 10.23, 2.47], [7.65, 10.68, 8.15], [0.93, 2.32, 4.13], [7.77, 5.31, 10.45], [9.45, 7.31, 1.07], [9.82, 8.21, 3.86], [6.66, 7.55, 1.66], [3.12, 7.5, 6.29], [1.29, 2.58, 9.79], [9.5, 1.58, 8.63], [9.16, 6.44, 8.63], [7.09, 4.1, 4.95], [4.18, 0.33, 5.41], [8.69, 10.27, 10.66], [10.19, 3.89, 0.54], [9.26, 1.56, 1.45], [6.69, 7.48, 4.18], [3.06, 0.54, 3.11], [0.37, 4.87, 9.01], [1.16, 5.83, 0.47], [4.26, 7.83, 0.88], [3.15, 4.69, 9.82], [2.71, 5.0, 6.95], [3.57, 0.42, 0.06], [0.97, 4.52, 2.56], [0.45, 0.07, 10.65], [5.52, 3.94, 0.01], [5.72, 1.58, 1.17], [8.21, 4.14, 7.84], [5.07, 2.47, 4.0], [7.89, 8.95, 6.04], [1.0, 2.05, 1.45], [9.75, 9.37, 8.46], [8.27, 6.28, 5.88], [9.6, 0.02, 4.64], [5.7, 1.21, 9.28], [0.29, 7.86, 10.12], [6.05, 1.85, 6.72], [8.75, 5.49, 3.3], [0.02, 9.03, 6.33], [2.01, 9.83, 7.63], [3.89, 2.68, 8.7], [5.7, 4.5, 8.4]], "Si": [[2.08, 6.27, 6.19], [7.19, 3.88, 0.24], [7.19, 7.55, 5.72], [2.13, 5.29, 3.4], [5.15, 0.71, 10.73], [4.59, 3.98, 9.44], [1.2, 10.16, 6.27], [9.83, 9.78, 3.48], [8.33, 9.65, 9.2], [3.46, 10.21, 4.28], [8.41, 4.98, 4.79]]}}, "density": {"method": "The volume that VASP's r²SCAN+rVV10 gave after the learned potential's quench.", "known_error": "It was 4% from the measured density (root mean square) in 45 oxide glasses and dense films.", "g_per_cm3": 7.25}, "thermal_conductivity": {"method": "Calculated by the harmonic theory of Allen and Feldman, in r²SCAN+rVV10 without spin, by our plane-wave PAW DFT code. That relaxed the cell's atoms again at its volume, to 0.003 eV/Å, and found its force constants by perturbation theory, at 500 eV and Γ. They were interpolated to 4×4×4 wavevectors, with the long-ranged forces of the Born charges. A mode's diffusivity sums its couplings to the others by the heat flux, and we gave that sum's delta function a Gaussian's standard deviation of 1.2 meV, which is four spacings of the lower half of the modes. The modes have Bose–Einstein statistics, and the structure is frozen at every temperature. Anharmonicity, the long free paths of sound waves, any electrons' heat and a film's interfaces are left out.", "known_error": "It usually reads low, and it failed its check on films. For about 55 bulk oxide glasses at room temperature, it gave a median 0.8 of the measured value, and 0.65 to 1.1 for eight in ten. About a quarter of those were measured as diffusivities, which we multiplied by our own heat capacities. For 19 oxide and nitride films the median was 0.8 too, but that range was 0.5 to 1.6, and it predicted the changes between one laboratory's films no better than assuming none. In–Zn and In–Ga–Zn oxides read 0.45 to 0.75, and no oxide of Hf or Zr could be checked. Other temperatures are nearly unchecked, and the cold values can be much lower still, as Si₃N₄'s was at 100 K.", "at_300_k_w_per_m_k": 0.687, "along_x_y_and_z_at_300_k_w_per_m_k": [0.703, 0.656, 0.704], "by_temperature_w_per_m_k": {"100 K": 0.349, "150 K": 0.475, "200 K": 0.568, "250 K": 0.637, "300 K": 0.687, "400 K": 0.754, "500 K": 0.793, "600 K": 0.817}}, "dielectric_response": {"method": "Perturbation theory in r²SCAN+rVV10 by our DFT code, on a shifted 2×2×2 mesh, with the ions' part from the harmonic modes at Γ. One soft mode can dominate that part in a cell.", "known_error": "These weren't themselves checked against measurements. In 356 oxide cells both constants were a median 2% above those of a method in VASP, whose static constant erred by about 25% against measured oxides. That one was 1.6 to 1.8 times too high for five of nine films with much La or Zr, and only 0.4 to 0.6 of the four highest measured constants, those of Nb₂O₅, SrTa₂O₆, LaLuO₃ and a bismuth borate.", "electronic_dielectric_constant": 3.69, "static_dielectric_constant": 13.2, "mean_born_charges_e": {"Hf": 4.85, "O": -2.2, "Si": 3.46}}, "run_times": ["r²SCAN+rVV10 relaxation, perturbation theory with a field and Allen–Feldman sums in our DFT code (102 atoms): 590 s on 16 vCPUs (AMD EPYC)."]}